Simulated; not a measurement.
{"formula": "CsGaUO2(PO4)2", "space_group": "P-1", "property": "elastic stiffness", "method": {"name": "r²SCAN, from the stresses under strains of about 1% with the atoms relaxed, at 0 K", "program": "dft", "known_error": "In our tests of r²SCAN on semiconductors and insulators without moments, the bulk modulus was typically 6% from the measured one (167 crystals), and the shear modulus 4%, mostly too high (57)."}, "notes": ["The constants are the independent ones, in Voigt's notation, with x along a and y in the plane of a and b.", "The first three moduli are a polycrystal's, as Hill's means of Reuss's and Voigt's bounds, and they give the sound speeds and the Debye temperature. The hydrostatic bulk modulus is a single crystal's, in the limit of zero pressure. The minimum conductivity is Cahill's estimate of what vibrations alone would carry in the same solid fully disordered, at high temperature, and isn't the crystal's.", "An elastically stable crystal can still have unstable vibrations.", "The values leave out spin–orbit coupling.", "The remaining notes are on the crystal's structure and ground state.", "Where empty 5f levels set the gap, that in r²SCAN can be far narrower than a hybrid functional's, and we haven't tested it against measurement.", "With spin–orbit coupling a gap in r²SCAN is usually too narrow, so it needn't be nearer the real one than the gap without."], "caution": "Some of these results are doubtful; see the notes after them.", "values": {"bulk_modulus_GPa": 31.5, "shear_modulus_GPa": 14.6, "young_modulus_GPa": 37.9, "poisson_ratio": 0.3, "elastically_stable": true, "elastic_constants_GPa": {"C11": 43.8, "C12": 15.7, "C13": 23.8, "C22": 48.1, "C23": 26.5, "C33": 87.0, "C44": 19.3, "C55": 17.8, "C66": 13.5, "C14": -1.4, "C15": -1.4, "C16": -0.4, "C24": 4.7, "C25": -2.2, "C26": -5.5, "C34": -7.6, "C35": -22.2, "C36": -2.3, "C45": -2.9, "C46": -5.9, "C56": 0.5}, "density_g_per_cm3": 4.23, "hydrostatic_bulk_modulus_GPa": 28.5, "bulk_modulus_bounds_GPa": [28.5, 34.5], "shear_modulus_bounds_GPa": [11.5, 17.6], "universal_anisotropy_index": 2.9, "bulk_over_shear_modulus": 2.16, "young_moduli_along_x_y_z_GPa": [34.1, 32.6, 33.2], "linear_compressibilities_along_x_y_z_per_TPa": [14.8, 12.9, 7.48], "longitudinal_sound_speed_km_per_s": 3.47, "transverse_sound_speed_km_per_s": 1.86, "mean_sound_speed_km_per_s": 2.07, "debye_temperature_K": 239, "minimum_lattice_thermal_conductivity_W_per_m_K": 0.6}, "structure": {"cell": {"a": 7.834, "b": 8.564, "c": 9.016, "alpha": 66.18, "beta": 70.22, "gamma": 83.58}, "sites": [["Cs", "2i", 0.1642, 0.1931, 0.4884], ["Ga", "2i", 0.2544, 0.9209, 0.012], ["U", "2i", 0.2848, 0.579, 0.6653], ["P", "2i", 0.027, 0.2356, 0.0566], ["P", "2i", 0.4578, 0.8266, 0.2833], ["O", "2i", 0.055, 0.7301, 0.7803], ["O", "2i", 0.0953, 0.0497, 0.1139], ["O", "2i", 0.1195, 0.7532, 0.027], ["O", "2i", 0.1319, 0.509, 0.5942], ["O", "2i", 0.1818, 0.3615, 0.9279], ["O", "2i", 0.2981, 0.8562, 0.4217], ["O", "2i", 0.3863, 0.0398, 0.7878], ["O", "2i", 0.41, 0.824, 0.1325], ["O", "2i", 0.4443, 0.6538, 0.7253], ["O", "2i", 0.4752, 0.3507, 0.6231]], "relaxed_in": "r²SCAN", "starting_structure": "a measured one from the Crystallography Open Database"}, "ground_state": {"method": "r²SCAN", "program": "dft", "energy_above_hull_meV_per_atom": 0, "magnetic_order": "none"}, "notes_on_the_results": {"notes": ["The crystal is so anisotropic that its polycrystal's shear modulus, and what follows from that, is only a rough guide."]}, "run_times": {"this_property": ["r²SCAN relaxation in a fixed cell for the elastic constants, 13 runs (30 atoms, 36 k-points): from 27 s (7 steps) to 46 s (6 steps) on 16 vCPUs (AMD EPYC), summing to 8.4 min."]}}